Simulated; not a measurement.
{"formula": "Cu2Sb", "space_group": "P4/nmm", "property": "relaxed structure and ground state", "method": {"name": "revTPSS", "program": "VASP 6.6.1", "in_general": "The crystal is relaxed with density functional theory in VASP, a plane-wave PAW code, using revTPSS, a meta-GGA functional, with spin. DFT starts from a learned potential's guess (PET-MAD or PET-OMat) where that lies near the starting structure, and from the starting structure too where the guess goes far. A few collinear magnetic orders are tried wherever a moment survives, and the relaxation keeps the starting symmetry unless such an order lowers it. All this is at 0 K, for perfectly ordered crystals, without zero-point energy, spin–orbit coupling, a Hubbard U or long-range dispersion forces. VASP gives the energies, forces and stresses, and our own optimiser moves the atoms and the cell, with the stress corrected for the finite cutoff.", "caveats": ["In our tests this functional took one or more elements, which it isn't run on, to energies that seem too low by over 0.1 eV per atom. A compound could do the same."]}, "values": {"volume_Å3_per_atom": 15.66, "density_g_per_cm3": 8.8, "formation_energy_eV_per_atom": -0.001, "band_gap_eV": 0.0, "magnetic_order": "none"}, "structure": {"origin_choice": 2, "cell": {"a": 3.933, "c": 6.073}, "sites": [["Cu", "2a", 0.75, 0.25, 0], ["Cu", "2c", 0.25, 0.25, 0.2628], ["Sb", "2c", 0.25, 0.25, 0.6961]], "relaxed_in": "revTPSS", "starting_structure": "a measured one from the Crystallography Open Database", "before_relaxation": {"space_group": "P4/nmm", "origin_choice": 2, "cell": {"a": 4.001, "c": 6.104}, "sites": [["Cu", "2a", 0.75, 0.25, 0], ["Cu", "2c", 0.25, 0.25, 0.27], ["Sb", "2c", 0.25, 0.25, 0.7]]}}, "measured": ["Measured at an unlisted temperature: a = 4.001 Å and c = 6.104 Å (Zeitschrift für Kristallographie 171, 23, 1985; COD 9008317). The relaxed volume is 3.9% smaller. In the measured cell, the relaxed fractional coordinates put every atom within 0.05 Å of its measured place."], "notes_on_the_results": {"notes": ["Relaxed Cu₂Sb: space group P4/nmm, 6 atoms in the primitive cell, 15.66 Å³ per atom, 8.80 g/cm³", "Neighbours: Cu1 has 8 Cu (4 at 2.53 and 4 at 2.78 Å) and 4 Sb at 2.70 Å [cuboctahedron]. Cu2 has 4 Cu at 2.53 Å and 5 Sb (1 at 2.63 and 4 at 2.79 Å). Sb has 9 Cu (1 at 2.63, 4 at 2.70 and 4 at 2.79 Å). The shortest Sb–Sb distance is 3.66 Å.", "Formation energy: −0.001 eV per atom, from fcc Cu (space group Fm-3m) and rhombohedral Sb (space group R-3m).", "Magnetism: no moments. No lower state came from starting with parallel spins.", "Band gap (revTPSS): none, so it is a metal. The density of states at the Fermi level, averaged over about 0.1 eV, is 0.28 per eV per atom."]}, "run_times": {"this_calculation": ["VASP, revTPSS single point, 4 runs (6 atoms): from 1.7 min (75 k-points, spin-polarised, light settings) to 3.5 min (490 k-points) on 4 vCPUs (AMD EPYC), summing to 9.7 min.", "The learned potential PET-OMat, finite-difference Hessian to precondition DFT's relaxation, 2 runs (6 atoms): 12 to 13 s each on 4 vCPUs (AMD EPYC).", "VASP, revTPSS relaxation (6 atoms, 192 k-points, 4 steps): 7.3 min on 4 vCPUs (AMD EPYC).", "VASP, revTPSS relaxation (6 atoms, 490 k-points, 3 steps): 4.0 min on 16 vCPUs (AMD EPYC).", "VASP, revTPSS single point with band energies (6 atoms, 490 k-points, bands at 144 k-points): 2.6 min on 16 vCPUs (AMD EPYC).", "Together these used 2.9 vCPU-hours."]}}